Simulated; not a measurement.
{"material": "amorphous SiO₂/largely crystalline HfO₂ with an oxide layer of Lu, at 3.6×10¹⁴ cations/cm²", "family": "thinner and thicker dipole layers between amorphous silica and largely crystalline hafnia", "design": {"dopant": "Lu", "codopant": null, "share": 50, "cations": 4}, "added_cations_1e14_per_cm2": {"Lu": 3.63}, "method": "Learned potentials made this structure. NEP89 quenched the two films, and PET-MAD relaxed them, and then, with every mass set to 25 u, melted the middle of the stack at 5000 K, held it at 3200 K for 4.5 ps, cooled it to 1400 K in 9 ps and then to 100 K, and relaxed it. r²SCAN at 500 eV (PAW, Γ point, dipole correction) then relaxed it for up to 12 steps, towards 0.12 eV/Å. Atoms tagged 0 stayed where the potentials put them, and those tagged 2 moved as one body. The undoped stacks' and crystalline oxides' values were calculated beforehand in the DFT code, with the same PAW files. A threshold shift is the vacuum step of a blank, which is the same stack with a layer of HfO₂, less this stack's. The blank's layer has as many cations as this one. What HSE06 adds to the blank is taken from a blank with eight. No cell was tested for whether bonds still join the silica to the hafnia.", "check_against_measurements": "At this dose the method failed its check. With La, Al and Y, mean shifts from the blank were 0.165 V off, where predicting no shift gives 0.166, though the three came out in the measured order. From the stack with no layer, which wasn't the check's zero, they were 0.05 V off. The measured values were interpolated or scaled from other doses, and the other elements and quantities are unchecked at this one. No measured shift was compared for Lu.", "limits": "There is no silicon channel, gate metal or fixed charge, and the layer was put at the interface by hand. The potentials have no explicit long-range electrostatics. PET-MAD's energies favour large dipoles more than r²SCAN's do, so it probably exaggerates differences between layers. The slab's free faces can set its gap. The melt's height is fixed by an assumed volume for each oxide, which the added thickness mostly repeats.", "note": "This is one small glass. Its step scatters from glass to glass by 0.6 to 1.2 V, depending on the layer, so only the mean of many is a prediction. A state's shares are as the DFT code divides it among the atoms, and another division would give other shares.", "zero_of_the_shifts": "The blank only adds HfO₂ to HfO₂, which should shift nothing, yet its vacuum step lies 0.21 ± 0.05 V from that of the stack with no layer, for an unknown cause. So the zero of these shifts is unsure by about that much, and those from the blank were mostly more negative than the measured ones. This layer's mean shift is negative from the blank and positive from the stack with no layer, so the calculation doesn't show which way it moves a threshold.", "threshold_shift_of_all_cells_V": {"mean": -0.047, "standard_error": 0.087, "cells": 128, "mean_from_the_stack_with_no_layer": 0.166}, "r2SCAN": {"vacuum_step_hafnia_less_silica_eV": -1.306, "slab_gap_eV": 3.998, "highest_filled_state_shares": {"Si": 0.01, "O": 0.93, "Hf": 0.05, "Lu": 0.01}, "lowest_empty_state_shares": {"Si": 0.0, "O": 0.39, "Hf": 0.61, "Lu": 0.0}, "threshold_shift_V": 0.144, "largest_force_left_eV_per_angstrom": 0.092, "dopants": {"Lu": {"effective_coordination_number": 5.06, "oxygen_bond_angstrom": 2.206, "share_of_its_oxygens_on_Si": 0.59, "share_of_its_oxygens_on_Hf": 0.47}}, "Si_O_Si_bridges": 40, "oxygens_on_one_Si": 16, "O_O_bonds": 0}, "structure_from_the_learned_potentials": {"cell_angstrom": [10.5, 10.5, 28.0], "elements": "Si Si O O Si O O Si O Si Si Si O O O O Si Si O O O O Si O O O O O Si O Si O O O O O Si O Si O Si O O O O O O O O O Si O Si Si Si Si O Si O O O O O Si Si O O O O O O Si O Hf O Hf O O O O O O O O O Hf O Hf Hf O O O O O O Hf Hf O Hf Hf O O O O O O Hf Hf O Hf Hf Hf O O Hf O Hf O O Hf O Hf O O Hf Hf O Hf O O O O O O Hf O O O O Hf O Hf O O Lu O O O O O Lu Lu Lu O", "tags": "0110000100011010001011010101101001010110101110000001011100011110110101012221211111212112122112121111211222211121222122222222121122211122112211111111111111", "positions_angstrom": [[4.136, 7.156, 6.527], [8.36, 0.563, 11.881], [7.843, 4.422, 11.366], [8.192, 3.64, 8.846], [0.783, 10.255, 6.179], [3.46, 0.611, 9.211], [5.888, 6.121, 8.746], [4.254, 6.198, 11.726], [10.328, 5.417, 8.124], [1.398, 2.364, 6.673], [1.23, 7.497, 6.098], [2.751, 0.746, 13.238], [9.384, 9.94, 11.317], [1.045, 3.868, 6.249], [2.578, 2.819, 10.21], [9.166, 0.664, 9.044], [3.33, 0.616, 7.604], [4.938, 7.411, 9.143], [5.635, 5.756, 12.451], [4.761, 0.127, 7.065], [7.666, 5.247, 13.962], [1.998, 8.689, 16.485], [5.347, 4.935, 7.724], [3.396, 0.734, 11.736], [4.253, 4.158, 8.633], [8.818, 7.84, 12.764], [7.31, 9.97, 7.28], [1.389, 6.415, 10.071], [9.691, 8.324, 11.478], [4.71, 5.647, 6.408], [8.387, 3.228, 10.406], [0.608, 2.029, 8.054], [0.932, 1.259, 5.544], [1.071, 0.717, 10.288], [3.703, 7.352, 8.086], [3.689, 4.902, 11.013], [5.804, 9.42, 7.348], [5.148, 2.686, 10.776], [1.415, 6.602, 11.709], [8.168, 1.87, 6.899], [10.464, 1.564, 9.461], [9.794, 10.191, 6.776], [10.0, 3.626, 14.992], [7.014, 10.315, 12.353], [6.337, 0.426, 14.782], [0.265, 6.257, 5.655], [1.03, 7.616, 7.728], [5.348, 8.243, 6.28], [2.071, 10.156, 7.198], [5.714, 8.797, 8.852], [7.937, 3.423, 7.272], [7.734, 1.82, 11.014], [8.584, 0.428, 7.522], [2.598, 1.228, 10.39], [4.016, 3.604, 10.137], [3.577, 2.609, 15.428], [6.418, 3.913, 7.095], [10.377, 4.962, 6.562], [2.784, 7.264, 5.67], [4.591, 7.4, 10.696], [0.776, 8.134, 12.006], [9.968, 2.786, 10.424], [6.391, 3.254, 13.278], [0.256, 6.779, 8.893], [6.859, 4.688, 12.672], [2.811, 9.769, 13.795], [2.973, 2.084, 6.974], [9.687, 7.619, 9.914], [0.846, 8.879, 5.328], [0.484, 5.548, 12.459], [8.918, 4.305, 6.317], [0.232, 0.328, 17.807], [3.31, 0.35, 22.608], [9.929, 7.348, 21.144], [5.796, 2.098, 20.844], [8.524, 5.541, 18.405], [5.793, 5.597, 20.852], [10.298, 10.105, 14.772], [7.135, 2.23, 16.796], [9.687, 0.666, 19.014], [7.594, 9.291, 16.468], [4.152, 1.7, 16.713], [0.544, 9.096, 20.852], [4.206, 5.681, 17.216], [0.542, 5.599, 20.858], [3.381, 8.963, 18.339], [10.15, 9.309, 17.488], [2.016, 2.099, 22.236], [6.007, 0.243, 16.707], [8.558, 3.847, 22.613], [8.519, 2.103, 20.649], [9.687, 5.606, 16.794], [10.405, 1.524, 16.703], [3.272, 2.105, 20.652], [7.145, 0.269, 18.563], [9.929, 3.848, 21.141], [3.254, 1.988, 18.554], [4.712, 9.277, 16.972], [0.438, 3.834, 16.875], [7.98, 2.25, 18.609], [5.794, 9.097, 20.849], [4.544, 7.339, 19.089], [9.622, 3.661, 18.572], [3.27, 9.096, 20.656], [3.307, 3.848, 22.611], [8.516, 5.597, 20.656], [2.015, 5.597, 22.241], [0.548, 7.297, 17.24], [1.575, 5.495, 16.889], [8.194, 8.99, 18.409], [2.015, 9.096, 22.24], [10.473, 1.705, 14.564], [8.558, 0.35, 22.603], [8.556, 7.348, 22.614], [7.264, 9.096, 22.237], [1.994, 7.322, 18.657], [9.932, 0.348, 21.136], [6.117, 3.847, 22.662], [3.267, 5.597, 20.654], [7.266, 2.099, 22.233], [3.306, 7.347, 22.609], [4.682, 0.348, 21.138], [6.119, 0.35, 22.662], [0.867, 3.846, 22.668], [2.806, 5.4, 18.502], [7.264, 5.596, 22.239], [4.548, 3.84, 15.292], [5.705, 5.669, 18.425], [0.869, 0.349, 22.662], [0.866, 7.35, 22.672], [6.116, 7.348, 22.665], [1.964, 2.77, 15.623], [4.315, 0.323, 19.05], [1.857, 3.476, 18.387], [4.678, 3.848, 21.137], [8.518, 9.094, 20.654], [7.11, 4.031, 19.044], [0.219, 7.26, 15.113], [0.544, 2.1, 20.849], [4.679, 7.346, 21.138], [4.381, 3.889, 19.038], [1.285, 8.848, 14.661], [9.726, 7.24, 18.901], [7.018, 5.352, 16.938], [6.602, 3.861, 15.478], [2.895, 6.73, 12.467], [1.813, 0.39, 18.248], [1.333, 1.468, 13.186], [8.942, 1.18, 13.306], [3.826, 1.704, 14.021], [5.622, 1.498, 12.486], [9.72, 5.72, 14.073], [8.022, 9.663, 14.34], [7.205, 7.21, 18.65]]}, "structure_after_r2SCAN": {"cell_angstrom": [10.5, 10.5, 28.0], "elements": "Si Si O O Si O O Si O Si Si Si O O O O Si Si O O O O Si O O O O O Si O Si O O O O O Si O Si O Si O O O O O O O O O Si O Si Si Si Si O Si O O O O O Si Si O O O O O O Si O Hf O Hf O O O O O O O O O Hf O Hf Hf O O O O O O Hf Hf O Hf Hf O O O O O O Hf Hf O Hf Hf Hf O O Hf O Hf O O Hf O Hf O O Hf Hf O Hf O O O O O O Hf O O O O Hf O Hf O O Lu O O O O O Lu Lu Lu O", "tags": "0110000100011010001011010101101001010110101110000001011100011110110101012221211111212112122112121111211222211121222122222222121122211122112211111111111111", "positions_angstrom": [[4.136, 7.156, 6.527], [8.177, 0.476, 11.696], [7.784, 4.348, 11.36], [8.192, 3.64, 8.846], [0.783, 10.255, 6.179], [3.46, 0.611, 9.211], [5.888, 6.121, 8.746], [4.106, 6.173, 11.667], [10.328, 5.417, 8.124], [1.398, 2.364, 6.673], [1.23, 7.497, 6.098], [2.543, 0.599, 13.153], [9.29, 9.888, 11.236], [1.045, 3.868, 6.249], [2.484, 2.778, 10.17], [9.166, 0.664, 9.044], [3.33, 0.616, 7.604], [4.938, 7.411, 9.143], [5.488, 5.661, 12.332], [4.761, 0.127, 7.065], [7.417, 5.174, 13.89], [1.616, 8.524, 16.28], [5.347, 4.935, 7.724], [3.278, 0.598, 11.69], [4.253, 4.158, 8.633], [8.572, 7.781, 12.593], [7.31, 9.97, 7.28], [1.349, 6.437, 10.08], [9.538, 8.274, 11.395], [4.71, 5.647, 6.408], [8.349, 3.175, 10.381], [0.608, 2.029, 8.054], [0.932, 1.259, 5.544], [1.031, 0.648, 10.237], [3.703, 7.352, 8.086], [3.495, 4.907, 10.936], [5.804, 9.42, 7.348], [5.01, 2.68, 10.787], [1.298, 6.545, 11.711], [8.168, 1.87, 6.899], [10.455, 1.562, 9.454], [9.794, 10.191, 6.776], [9.715, 3.462, 14.767], [6.833, 10.184, 12.074], [6.012, 0.258, 14.463], [0.265, 6.257, 5.655], [1.03, 7.616, 7.728], [5.348, 8.243, 6.28], [2.071, 10.156, 7.198], [5.714, 8.797, 8.852], [7.937, 3.423, 7.272], [7.631, 1.766, 10.844], [8.584, 0.428, 7.522], [2.541, 1.188, 10.356], [3.908, 3.596, 10.114], [3.253, 2.522, 15.274], [6.418, 3.913, 7.095], [10.377, 4.962, 6.562], [2.784, 7.264, 5.67], [4.506, 7.388, 10.675], [0.592, 8.059, 12.05], [9.934, 2.751, 10.449], [6.211, 3.155, 13.167], [0.256, 6.779, 8.893], [6.688, 4.586, 12.571], [2.597, 9.649, 13.765], [2.973, 2.084, 6.974], [9.628, 7.585, 9.855], [0.846, 8.879, 5.328], [0.372, 5.472, 12.42], [8.918, 4.305, 6.317], [-0.219, 0.195, 17.569], [2.812, 0.22, 22.354], [9.432, 7.217, 20.891], [5.298, 1.968, 20.591], [8.058, 5.421, 18.146], [5.296, 5.467, 20.598], [10.017, 9.954, 14.546], [6.766, 2.085, 16.514], [9.22, 0.533, 18.762], [7.209, 9.151, 16.204], [3.847, 1.602, 16.535], [0.047, 8.966, 20.598], [3.722, 5.606, 16.988], [0.044, 5.468, 20.604], [2.952, 8.832, 18.058], [9.726, 9.175, 17.26], [1.519, 1.968, 21.983], [5.639, 0.104, 16.402], [8.06, 3.716, 22.359], [8.021, 1.973, 20.395], [9.232, 5.431, 16.534], [9.976, 1.39, 16.472], [2.774, 1.975, 20.399], [6.678, 0.134, 18.286], [9.432, 3.718, 20.888], [2.8, 1.845, 18.304], [4.306, 9.193, 16.713], [-0.003, 3.67, 16.7], [7.51, 2.115, 18.37], [5.297, 8.967, 20.596], [4.1, 7.247, 18.841], [9.149, 3.528, 18.357], [2.772, 8.966, 20.402], [2.81, 3.717, 22.357], [8.018, 5.467, 20.402], [1.518, 5.466, 21.988], [0.125, 7.177, 17.025], [1.11, 5.343, 16.67], [7.753, 8.857, 18.164], [1.518, 8.966, 21.986], [10.208, 1.546, 14.364], [8.061, 0.22, 22.349], [8.059, 7.217, 22.361], [6.767, 8.966, 21.984], [1.542, 7.18, 18.444], [9.435, 0.218, 20.882], [5.619, 3.716, 22.409], [2.769, 5.467, 20.401], [6.769, 1.968, 21.979], [2.809, 7.217, 22.356], [4.185, 0.218, 20.884], [5.622, 0.219, 22.409], [0.369, 3.716, 22.415], [2.332, 5.257, 18.27], [6.767, 5.466, 21.986], [4.184, 3.78, 15.111], [5.231, 5.579, 18.17], [0.372, 0.218, 22.409], [0.369, 7.22, 22.418], [5.619, 7.218, 22.411], [1.639, 2.593, 15.493], [3.819, 0.18, 18.819], [1.385, 3.33, 18.198], [4.181, 3.717, 20.884], [8.021, 8.964, 20.401], [6.633, 3.897, 18.753], [-0.197, 7.183, 14.946], [0.047, 1.969, 20.596], [4.182, 7.215, 20.885], [3.907, 3.773, 18.786], [0.975, 8.679, 14.406], [9.262, 7.105, 18.647], [6.558, 5.312, 16.702], [6.241, 3.769, 15.3], [2.774, 6.722, 12.449], [1.359, 0.265, 17.984], [1.111, 1.283, 13.032], [8.655, 1.096, 13.148], [3.572, 1.613, 13.91], [5.434, 1.339, 12.441], [9.485, 5.52, 13.98], [7.751, 9.457, 14.09], [6.755, 7.114, 18.418]]}, "run_times": ["melt and quench of 2 cells with the learned potential PET-MAD, 64 runs (154 atoms): 1,735 to 4,875 s each on 4 vCPUs (AMD EPYC, Intel Xeon).", "r²SCAN relaxation, 128 runs (154 atoms): 93 to 988 s each on 16 vCPUs (AMD EPYC, Intel Xeon).", "HSE06 single point, 4 runs (154 atoms): 385 to 633 s each on 16 vCPUs (AMD EPYC, Intel Xeon)."]}